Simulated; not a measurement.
{"formula": "Rh2CuIn", "space_group": "Fm-3m", "property": "band gap", "method": {"name": "HSE06, without phonons or spin–orbit coupling", "program": "dft", "known_error": "In our tests HSE06 closed several narrow gaps, of up to 0.3 eV, and an optical one of 0.75 eV. A zero can also be false where the real crystal has a lower symmetry."}, "values": {"band_gap_eV": 0.0, "band_gap_with_spin_orbit_eV": null}, "structure": {"cell": {"a": 6.164}, "sites": [["Rh", "8c", 0.25, 0.25, 0.25], ["Cu", "4a", 0, 0, 0], ["In", "4b", 0.5, 0.5, 0.5]], "relaxed_in": "r²SCAN", "starting_structure": "a calculated one from the Alexandria database"}, "ground_state": {"method": "r²SCAN", "program": "dft", "energy_above_hull_meV_per_atom": 54, "band_gap_eV": 0.0, "magnetic_order": "none"}, "notes_on_the_results": {"notes": ["HSE06 with spin–orbit coupling wasn't run, since so plain a metal would have no gap with it either."]}, "run_times": {"this_property": ["HSE06 single point with band energies (4 atoms, 6×6×6 k-mesh, bands at 6 k-points): 11 s on 16 vCPUs (AMD EPYC)."]}}